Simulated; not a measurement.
{"formula": "Sr3PtAu", "space_group": "Cmmm", "property": "relaxed structure and formation energy", "method": {"name": "r²SCAN", "program": "our DFT code", "known_error": "On alloys and other crystals with few anions or none in our tests, it missed measured formation enthalpies by 0.05 eV per atom and volumes by 1.5% on average. Its competing phases and elements may have used any of our builds. Put on one zero, their energies agreed within 0.13 meV per atom in nine of ten, but about one magnetic run in fifty ended in another state."}, "notes": ["A learned potential took the relaxation's first steps, and DFT finished it. No distortion of lower symmetry was looked for, except any that an order of spins or orbitals brings, so the crystal may be unstable against one.", "The values with spin–orbit coupling rest on a further run, with no atom moved. All the others leave it out. In our tests on six compounds, our DFT code and VASP differed by 0.01 eV per atom on average in the coupling's effect on the formation energy.", "The hull is built from a list of measured and predicted phases of these elements, in the same method. Most of those were relaxed by a learned potential and then loosely by DFT, which in a few left the potential's cell as it was.", "In our tests the cohesive energies of 22 transition metals missed by 0.4 eV per atom on average, and a compound carries its elements' errors in proportion.", "The states at the Fermi level are averaged over about 0.1 eV.", "A label such as Sr1 counts that element's sites, in the structure's order.", "The formation energy is relative to fcc Sr (ferromagnetic in r²SCAN, unlike the real metal; the moments lower that metal by about 8 meV per Sr atom), fcc Pt and fcc Au."], "values": {"formation_energy_eV_per_atom": -0.653, "energy_above_hull_meV_per_atom": 104, "cohesive_energy_eV_per_atom": 3.55, "band_gap_eV": 0.0, "states_at_fermi_level_per_eV_per_atom": 0.38, "unenhanced_sommerfeld_coefficient_mJ_per_K2_per_mol_of_atoms": 0.9, "density_g_per_cm3": 6.39, "volume_Å3_per_atom": 34.04, "magnetic_order": "none", "formation_energy_with_spin_orbit_eV_per_atom": -0.618, "band_gap_with_spin_orbit_eV": 0.0, "states_at_fermi_level_with_spin_orbit_per_eV_per_atom": 0.41, "dimensions_of_bonding": 3, "is_polar": false, "nearest_neighbours_Å": {"Sr–Pt": 2.96, "Sr–Au": 3.15}, "neighbours": {"Sr1": "2 Pt at 3.01 Å and 2 Au at 3.15 Å", "Sr2": "2 Pt at 2.96 Å (93° apart), 3 Au (2 at 3.43 and 1 at 3.82 Å) and 1 Sr at 3.69 Å", "Pt": "6 Sr (4 at 2.96 and 2 at 3.01 Å) [octahedron, angles 84 to 96°]", "Au1": "8 Sr at 3.43 Å [cube]", "Au2": "8 Sr (4 at 3.15 and 4 at 3.82 Å)"}, "lowest_mixture_of_other_formulas": [{"formula": "Sr5Pt2Au", "space_group": "I4/mcm", "share_of_atoms": 0.8, "formation_energy_eV_per_atom": -0.741, "structure_is_from": "Alexandria"}, {"formula": "SrAu", "space_group": "P2_1/m", "share_of_atoms": 0.2, "formation_energy_eV_per_atom": -0.822, "structure_is_from": "the Materials Project"}], "energy_above_that_mixture_meV_per_atom": 104}, "structure": {"cell": {"a": 10.55, "b": 14.982, "c": 4.307}, "sites": [["Sr", "4i", 0, 0.3467, 0], ["Sr", "8q", 0.1832, 0.1231, 0.5], ["Pt", "4e", 0.25, 0.25, 0], ["Au", "2a", 0, 0, 0], ["Au", "2c", 0.5, 0, 0.5]], "relaxed_in": "r²SCAN", "before_relaxation": {"source": "a calculated one from the Alexandria database", "space_group": "Cmmm", "cell": {"a": 10.639, "b": 15.187, "c": 4.3}, "sites": [["Sr", "4i", 0, 0.3444, 0], ["Sr", "8q", 0.1834, 0.1229, 0.5], ["Pt", "4e", 0.25, 0.25, 0], ["Au", "2a", 0, 0, 0], ["Au", "2c", 0.5, 0, 0.5]]}}, "notes_on_the_results": {"notes": ["Another structure of this formula, one from Alexandria in space group P2_1/c, lies 87 meV per atom below the crystal. That structure has a formation energy of −0.741 eV per atom and 32.9 Å³ per atom, and is listed with 20 atoms in its primitive cell. On its own mesh of k-points, that structure's gap is zero in r²SCAN.", "No lower state came from starting with parallel spins."]}, "run_times": {"relaxation_and_ground_state": ["The learned potential PET-MAD, first guess at the structure, which DFT may not use (10 atoms): 13 s on 4 vCPUs (AMD EPYC).", "Our DFT code, r²SCAN single point, 5 runs (10 atoms): from 21 s (96 k-points, light settings) to 39 s (32 k-points, spin-polarised) on 4 vCPUs (Intel Xeon), summing to 2.5 min.", "Our DFT code, r²SCAN relaxation, 2 runs (10 atoms, 4 steps): 10 s (120 k-points) and 42 s (288 k-points) on 16 vCPUs (Intel Xeon).", "Our DFT code, r²SCAN single point with band energies (10 atoms, 144 k-points, bands at 136 k-points): 24 s on 16 vCPUs (Intel Xeon).", "Our DFT code, r²SCAN single point with density of states (10 atoms, 64 k-points, 512-point k-mesh for the density of states): 15 s on 16 vCPUs (Intel Xeon).", "Our DFT code, r²SCAN+SOC single point with density of states (10 atoms, 64 k-points, 512-point k-mesh for the density of states): 45 s on 16 vCPUs (Intel Xeon).", "Together these used 47 vCPU-minutes."]}}